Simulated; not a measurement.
{"formula": "K2Sn(OH)6", "space_group": "R-3", "property": "large polarons", "method": {"name": "r²SCAN, by Fröhlich's model and Feynman's solution of it, from the band masses, the Born charges and the vibrations at Γ", "program": "dft", "known_error": "In our tests on six simple semiconductors and halides, the electrons' coupling lay within 20% of the value that follows from measurements in five (listed by Devreese, arXiv:cond-mat/0004497) and was half of it in CuCl (whose measured phonon we took from memory), and holes, edges of d or f bands and compounds of Pb, Bi or Po weren't tested."}, "notes": ["Spin–orbit coupling is left out. Where an edge is made of the levels of Sn, other than s levels, it can change that carrier's mass severalfold, and the other values change with the mass.", "Masses are in electron masses, at the polar phonons' energy from each band edge, and α is the Fröhlich coupling. The model leaves out short-range forces, which can trap a carrier whatever its α.", "The remaining notes are on the crystal's structure and ground state.", "The gap in r²SCAN is typically 20 to 30% too narrow, by our tests."], "caution": "Some of these results are doubtful; see the notes after them.", "structure": {"cell": {"a": 6.553, "c": 12.604}, "sites": [["K", "6c", 0, 0, 0.2884], ["Sn", "3a", 0, 0, 0], ["O", "18f", 0.04, 0.4611, 0.7598], ["H", "18f", 0.0043, 0.562, 0.8038]], "relaxed_in": "r²SCAN", "starting_structure": "a measured one from the Crystallography Open Database"}, "values": {"electron_frohlich_coupling": 2.74, "electron_polaron_binding_meV": 135, "electron_polaron_mass_m_e": 0.76, "hole_frohlich_coupling": 10.5, "hole_polaron_binding_meV": null, "hole_polaron_mass_m_e": null, "mean_longitudinal_polar_phonon_meV": 47}, "ground_state": {"method": "r²SCAN", "program": "dft", "energy_above_hull_meV_per_atom": 0, "magnetic_order": "none"}, "notes_on_the_results": {"notes": ["ε∞ is 2.61 and ε₀ is 6.46, and 1/ε∞ − 1/ε₀, as a mean over directions, is 0.228. The longitudinal polar modes that screen most lie between 16 and 131 meV. One mean stands for them only roughly.", "Electrons, at Γ: the conductivity mass is 0.43, and α uses ⟨√m⟩² = 0.43. Summed over the polar modes, α is 2.74, and with a mean phonon of 47 meV the length √(ħ/2mω) is 13.6 Å. The polaron is bound by 135 meV, and its mass is 0.76.", "Holes, at Γ: the conductivity mass is 6.0, and α uses ⟨√m⟩² = 6.4, over 2 bands. Summed over the polar modes, α is 10.54, and with a mean phonon of 47 meV the length √(ħ/2mω) is 3.6 Å. The polaron is bound by 690 meV, and its mass is 1100. The bands' mixing, which is left out, would make the polaron heavier. By direction and band, the masses run from about 2.4 to 23 or more, so one mass stands for them only roughly. The polaron's binding and mass count as no value, since so strongly coupled a carrier may well trap itself and hop, which a large polaron's model doesn't describe."]}, "run_times": {"this_property": ["r²SCAN DFPT Γ-point phonons, permittivity and Born charges with their ground state (15 atoms, 4×4×4 k-mesh, further k-points of its own for the field's response): 17 s on 16 vCPUs (AMD EPYC).", "r²SCAN single point with band energies (15 atoms, 4×4×4 k-mesh, bands at 77 k-points): 12 s on 4 vCPUs (AMD EPYC).", "Together these used 5.3 vCPU-minutes."]}}